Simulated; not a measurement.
{"formula": "ZrCuP", "space_group": "I4/mmm", "property": "Bader charges", "method": {"name": "r²SCAN, with Bader's analysis of the density", "program": "our DFT code", "known_error": "In our tests on over 100 crystals, our DFT code's and VASP's mean charges of an element differed by 0.01 e in the median, and by about 0.3 e at most, in perchlorates, where our DFT code's match a calculation with all the electrons."}, "notes": ["A Bader charge is not an oxidation state: in a salt it's usually smaller, and in an alloy it also counts how the atoms share the space.", "Our own script averages the atoms' charges, and gives any maximum of the density on a bond between two like atoms of a non-metal or metalloid to those atoms.", "Electrons between the atoms, as in an electride, count as an atom's unless the density has a maximum there."], "structure": {"cell": {"a": 3.686, "c": 13.327}, "sites": [["Zr", "4e", 0, 0, 0.1708], ["Cu", "4c", 0, 0.5, 0], ["P", "4e", 0, 0, 0.3699]], "relaxed_in": "r²SCAN", "starting_structure": "a calculated one from the Alexandria database"}, "values": {"mean_charges_e": {"Zr": 1.54, "Cu": -0.01, "P": -1.54}, "mean_basin_volumes_Å3": {"Zr": 13.8, "Cu": 12.0, "P": 19.4}}, "ground_state": {"method": "r²SCAN", "program": "our DFT code", "energy_above_hull_meV_per_atom": 97, "magnetic_order": "none"}, "run_times": {"this_property": ["Our DFT code, r²SCAN single point with Bader charges (6 atoms, 1,125 k-points): 17 s on 4 vCPUs (Intel Xeon)."]}}